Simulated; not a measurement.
{"formula": "LuNiSi3", "space_group": "Cmmm", "property": "relaxed structure and ground state", "method": {"name": "vdW-DF2", "program": "VASP 6.6.1", "in_general": "The crystal is relaxed with density functional theory in VASP, a plane-wave PAW code, using vdW-DF2, a nonlocal van der Waals functional, with spin. DFT starts from a learned potential's guess (PET-MAD or PET-OMat) where that lies near the starting structure, and from the starting structure too where the guess goes far. A few collinear magnetic orders are tried wherever a moment survives, and the relaxation keeps the starting symmetry unless such an order lowers it. All this is at 0 K, for perfectly ordered crystals, without zero-point energy, spin–orbit coupling or a Hubbard U. VASP gives the energies, forces and stresses, and our own optimiser moves the atoms and the cell, with the stress corrected for the finite cutoff."}, "structure": {"cell": {"a": 3.996, "b": 21.119, "c": 4.007}, "sites": [["Lu", "4i", 0, 0.1695, 0], ["Ni", "4j", 0, 0.3893, 0.5], ["Si", "4i", 0, 0.4436, 0], ["Si", "4j", 0, 0.0565, 0.5], ["Si", "4j", 0, 0.2816, 0.5]], "relaxed_in": "vdW-DF2", "starting_structure": "a calculated one, made by putting other elements into a structure from the Materials Project or the Crystallography Open Database and relaxing it with the learned potential PET-OMat", "before_relaxation": {"space_group": "Cmmm", "cell": {"a": 3.9, "b": 20.85, "c": 3.896}, "sites": [["Lu", "4i", 0, 0.1686, 0], ["Ni", "4j", 0, 0.3879, 0.5], ["Si", "4i", 0, 0.4437, 0], ["Si", "4j", 0, 0.0565, 0.5], ["Si", "4j", 0, 0.2814, 0.5]]}}, "values": {"volume_Å3_per_atom": 16.91, "density_g_per_cm3": 6.24, "formation_energy_eV_per_atom": -0.363, "band_gap_eV": 0.0, "magnetic_order": "none"}, "notes_on_the_results": {"notes": ["Relaxed LuNiSi₃: space group Cmmm, 10 atoms in the primitive cell, 16.91 Å³ per atom, 6.24 g/cm³", "Neighbours: Lu has 10 Si at 3.01 to 3.12 Å and 4 Ni at 3.09 Å. Ni has 5 Si (1 at 2.27, 2 at 2.30 and 2 at 2.31 Å) and 4 Lu at 3.09 Å. Si1 has 2 Ni at 2.31 Å, 1 Si at 2.38 Å and 2 Lu at 3.11 Å [4 more Si at 2.83 Å]. Si2 has 2 Ni at 2.30 Å, 1 Si at 2.38 Å and 2 Lu at 3.12 Å [4 more Si at 2.83 Å]. Si3 has 1 Ni at 2.27 Å, 2 Si at 2.40 Å and 6 Lu (4 at 3.01 and 2 at 3.10 Å). The shortest Lu–Lu distance is 3.94 Å and Ni–Ni 4.00 Å.", "Formation energy: −0.363 eV per atom, from hcp Lu (space group P6_3/mmc), ferromagnetic fcc Ni (space group Fm-3m) and Si (space group Fd-3m).", "Magnetism: no moments. No lower state came from starting with parallel spins.", "Band gap (vdW-DF2): none, so it is a metal. Its electrons could fill whole bands, but these overlap the next by at least 1.98 eV. The density of states at the Fermi level, averaged over about 0.1 eV, is 0.27 per eV per atom."]}, "run_times": {"this_calculation": ["The learned potential PET-OMat, first guess at the structure, which DFT may not use (10 atoms): 8 s on 4 vCPUs (AMD EPYC).", "VASP, vdW-DF2 single point, 5 runs (10 atoms): from 67 s (30 k-points, spin-polarised, light settings) to 13 min (160 k-points, spin-polarised, light settings) on 16 vCPUs, summing to 30 min.", "The learned potential PET-OMat, finite-difference Hessian to precondition DFT's relaxation, 2 runs (10 atoms): 7 to 9 s each on 4 vCPUs (Intel Xeon).", "VASP, vdW-DF2 relaxation, 2 runs (10 atoms): 14 min (120 k-points, 6 steps) and 22 min (280 k-points, 5 steps) on 16 vCPUs (AMD EPYC).", "VASP, vdW-DF2 single point with band energies (10 atoms, 280 k-points, bands at 125 k-points): 4.4 min on 16 vCPUs (AMD EPYC).", "Together these used 19 vCPU-hours."]}}